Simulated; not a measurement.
{"formula": "Mn3SnN", "space_group": "Pm-3m", "property": "Bader charges", "method": {"name": "r²SCAN, with Bader's analysis of the density", "program": "our DFT code", "known_error": "In our tests on over 100 crystals, our DFT code's and VASP's mean charges of an element differed by 0.01 e in the median, and by about 0.3 e at most, in perchlorates, where our DFT code's match a calculation with all the electrons."}, "notes": ["A Bader charge is not an oxidation state: in a salt it's usually smaller, and in an alloy it also counts how the atoms share the space.", "Our own script averages the atoms' charges, and gives any maximum of the density on a bond between two like atoms of a non-metal or metalloid to those atoms.", "Electrons between the atoms, as in an electride, count as an atom's unless the density has a maximum there.", "The values leave out spin–orbit coupling.", "The remaining notes are on the crystal's structure and ground state.", "A non-collinear magnetic order, of which none was calculated, may be lower.", "r²SCAN can give a metal moments that are too large, or that the real one lacks, and can choose the wrong order.", "r²SCAN's large moments on Mn made several metals' volumes over 5% too large in our tests."], "caution": "The crystal's structure or ground state is in some doubt; see the notes after the results.", "structure": {"cell": {"a": 4.087}, "sites": [["Mn", "3c", 0, 0.5, 0.5], ["Sn", "1a", 0, 0, 0], ["N", "1b", 0.5, 0.5, 0.5]], "relaxed_in": "r²SCAN", "starting_structure": "a measured one from the Crystallography Open Database"}, "values": {"mean_charges_e": {"Mn": 0.75, "Sn": -0.59, "N": -1.65}, "mean_basin_volumes_Å3": {"Mn": 11.6, "Sn": 22.9, "N": 10.4}}, "ground_state": {"method": "r²SCAN", "program": "our DFT code", "energy_above_hull_meV_per_atom": 0, "magnetic_order": "antiferromagnetic", "kind_of_order_is_decided_in_this_method": false}, "notes_on_the_results": {"notes": ["The remaining notes are on the crystal's structure and ground state.", "The magnetic order is undecided, since the lowest states are too close to rank with confidence.", "In its magnetic order, a distortion strains the crystal by up to 2.7%, which is averaged out in the structure that is given."]}, "run_times": {"this_property": ["Our DFT code, r²SCAN single point with Bader charges (10 atoms, 9×9×9 k-mesh, spin-polarised): 12 s on 16 vCPUs (AMD EPYC)."]}}